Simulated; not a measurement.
{"material": "amorphous Al₀.₉Ge₀.₁O₁.₅₅ on SiGe₃", "family": "amorphous insulators on silicon, germanium and other cubic channels", "design": {"channel": "SiGe3", "host": "Al", "guest": "Ge", "share": 0.1, "nitrogen": 0}, "what": "one cell of amorphous Al₀.₉Ge₀.₁O₁.₅₅", "formula": "Al44Ge5O76", "method": "Quenched from the melt with the learned potential PET-MAD, which also gave the vibrations, and relaxed with its cell in r²SCAN (our DFT code). The gap with vibrations is from one snapshot, so its difference from the gap at rest is noisy. A gap is at Γ. It passes over one filled level for every 20 anions, and up to as many empty ones that are spread over fewer than ten atoms. Our DFT code is version 0.2.0, and VASP is version 6.6.1, in our patched build r10. PET-MAD gives forces in two ways, as the gradient of its energy and by a quicker direct prediction, which needn't agree with it. This cell was quenched with the gradient, and the glasses in the method's own check against measurements with the direct forces. The optical permittivity is from r²SCAN in VASP.", "check_against_measurements": {"summary": "This method failed its check, against internal photoemission from one group on 12 channels and photoemission from seven groups on silicon. Between channels, a change in the insulator's conduction edge over the channel's valence edge was 0.68 eV off (root mean square), where 0.5 was allowed and predicting no change gives 0.70. A change of insulator was 0.69 eV off for electrons, against 0.64, and 0.87 for holes, against 0.92. Without silica, both were about twice as far off as predicting no change. Against internal photoemission, the conduction edges of insulators other than silica lay 0.5 eV too low on silicon, on average, and 0.5 eV too high on germanium. Barriers for holes were 0.7 eV too high on average, and Al₂O₃'s and HfO₂'s on silicon 0.9 to 2.3 eV too high. Nine of the alloy channels weren't compared, SiGe among them. The channel's gap, which the barrier for electrons subtracts, is unchecked, as are the density, the permittivity and the bonds.", "properties": {}}, "caveats": ["By our own rule, a cell is partly crystallised if its cations' strongest Bragg peak is over half a perfect crystal's. Glassy ones have 0.15 to 0.4 of it, and some lie between.", "The hybrid's gaps of these glasses can miss those of real films by about 2 eV either way. Silica's is 9.9 eV against a measured 8.9 (Afanas'ev and Stesmans, 2000)."], "quench_ps": 13.8, "partly_crystallised": false, "density_g_cm3": 3.063, "optical_permittivity_zz": 2.659, "gap_ev": {"r2scan": 4.161, "hse06": 5.254, "dielectric_dependent_pbe0": 7.296, "dielectric_dependent_pbe0_with_vibrations": 7.16}, "cations": {"Al": {"anions_around": 4.386, "median_bond_angstrom": 1.797}, "Ge": {"anions_around": 4.0, "median_bond_angstrom": 1.735}}, "largest_force_left_ev_angstrom": 0.033, "structure_from_learned_potential": {"lattice_angstrom": [[11.461, 0.0, 0.0], [0.0, 11.461, 0.0], [0.0, 0.0, 11.461]], "sites_fractional": [["Al", 0.212, 0.533, 0.9749], ["O", 0.8174, 0.6895, 0.535], ["O", 0.5358, 0.3157, 0.9342], ["O", 0.69, 0.6737, 0.0958], ["Al", 0.6077, 0.4953, 0.4122], ["O", 0.3971, 0.0516, 0.6528], ["O", 0.1092, 0.7957, 0.8944], ["Al", 0.6675, 0.728, 0.5289], ["O", 0.9964, 0.1211, 0.8353], ["Ge", 0.0501, 0.2083, 0.7275], ["Al", 0.0313, 0.5867, 0.1698], ["O", 0.3705, 0.708, 0.3267], ["O", 0.4958, 0.5393, 0.0274], ["Al", 0.1588, 0.187, 0.3498], ["O", 0.5057, 0.4751, 0.7355], ["Al", 0.0489, 0.6848, 0.5177], ["O", 0.5478, 0.2343, 0.6857], ["O", 0.5432, 0.0713, 0.8664], ["O", 0.8426, 0.8793, 0.7458], ["O", 0.7106, 0.4193, 0.1266], ["O", 0.8079, 0.0879, 0.2095], ["Al", 0.0657, 0.4588, 0.7607], ["O", 0.3176, 0.4332, 0.9141], ["Ge", 0.6857, 0.1832, 0.2222], ["O", 0.9421, 0.2937, 0.6653], ["Al", 0.8291, 0.7268, 0.1382], ["O", 0.1837, 0.9484, 0.5763], ["O", 0.1305, 0.5715, 0.8484], ["Al", 0.6186, 0.541, 0.1214], ["O", 0.1765, 0.9001, 0.3503], ["Al", 0.8948, 0.1724, 0.9391], ["Al", 0.5195, 0.711, 0.2851], ["O", 0.5593, 0.9683, 0.0789], ["Al", 0.8587, 0.9674, 0.1174], ["Al", 0.8198, 0.9038, 0.8912], ["O", 0.4255, 0.9576, 0.2782], ["Al", 0.9909, 0.7263, 0.969], ["Al", 0.903, 0.0471, 0.3293], ["O", 0.91, 0.6043, 0.048], ["O", 0.2755, 0.8565, 0.1694], ["Al", 0.8053, 0.4116, 0.2505], ["Al", 0.6842, 0.3346, 0.9766], ["Al", 0.3812, 0.8155, 0.8229], ["O", 0.9779, 0.9602, 0.2191], ["O", 0.4846, 0.7059, 0.8719], ["Al", 0.1343, 0.9514, 0.206], ["O", 0.8936, 0.8337, 0.0197], ["Al", 0.8665, 0.7373, 0.6981], ["O", 0.6238, 0.7826, 0.3765], ["Al", 0.4484, 0.0866, 0.3603], ["O", 0.2707, 0.7657, 0.724], ["O", 0.7862, 0.2657, 0.8737], ["O", 0.4963, 0.7663, 0.134], ["O", 0.4922, 0.8667, 0.7311], ["Ge", 0.2353, 0.4088, 0.5454], ["O", 0.1443, 0.4908, 0.6341], ["Al", 0.6046, 0.7833, 0.8021], ["O", 0.5435, 0.3765, 0.4816], ["Al", 0.5326, 0.1087, 0.0144], ["O", 0.7062, 0.4838, 0.9139], ["O", 0.1497, 0.5587, 0.2854], ["O", 0.1913, 0.245, 0.026], ["Al", 0.4754, 0.4471, 0.898], ["O", 0.2839, 0.6599, 0.0135], ["Al", 0.2614, 0.611, 0.3779], ["O", 0.8887, 0.6817, 0.8477], ["Al", 0.8649, 0.6161, 0.3993], ["Al", 0.2302, 0.1047, 0.0737], ["O", 0.1417, 0.3316, 0.4501], ["O", 0.3038, 0.1314, 0.4287], ["O", 0.7567, 0.5085, 0.3665], ["O", 0.6537, 0.1981, 0.0703], ["O", 0.6783, 0.8419, 0.9217], ["O", 0.997, 0.5543, 0.4499], ["O", 0.3291, 0.1856, 0.8329], ["O", 0.3196, 0.4955, 0.4541], ["O", 0.8334, 0.0342, 0.9767], ["O", 0.6379, 0.8698, 0.5739], ["O", 0.7531, 0.8644, 0.1706], ["O", 0.9476, 0.2565, 0.0527], ["O", 0.037, 0.0859, 0.4067], ["Ge", 0.49, 0.3578, 0.6205], ["Al", 0.0728, 0.3211, 0.1042], ["O", 0.3491, 0.8641, 0.9631], ["Al", 0.6355, 0.8344, 0.0753], ["Al", 0.2648, 0.0845, 0.576], ["Al", 0.4934, 0.9365, 0.5874], ["O", 0.0234, 0.6999, 0.6698], ["O", 0.2017, 0.6997, 0.4948], ["O", 0.1551, 0.1696, 0.63], ["Al", 0.4094, 0.9336, 0.1157], ["Al", 0.8273, 0.3534, 0.7494], ["O", 0.1266, 0.3252, 0.8089], ["O", 0.7312, 0.4279, 0.6628], ["O", 0.545, 0.1661, 0.2744], ["O", 0.7977, 0.9934, 0.4179], ["O", 0.7614, 0.2807, 0.3087], ["O", 0.558, 0.5607, 0.2725], ["O", 0.1938, 0.0972, 0.2245], ["O", 0.1489, 0.973, 0.0477], ["O", 0.9041, 0.6759, 0.2611], ["Al", 0.6388, 0.5412, 0.6793], ["Al", 0.2508, 0.2947, 0.8936], ["O", 0.1103, 0.471, 0.0699], ["O", 0.3844, 0.8612, 0.5], ["Al", 0.204, 0.8139, 0.0282], ["O", 0.1046, 0.3008, 0.2542], ["Al", 0.1342, 0.7076, 0.7753], ["O", 0.0855, 0.7205, 0.0978], ["Al", 0.263, 0.8148, 0.5762], ["Al", 0.8429, 0.5498, 0.9145], ["Al", 0.4326, 0.6813, 0.016], ["Al", 0.0782, 0.9407, 0.4614], ["O", 0.5434, 0.0289, 0.4672], ["O", 0.9234, 0.4585, 0.8184], ["O", 0.5935, 0.594, 0.5326], ["O", 0.3391, 0.327, 0.623], ["O", 0.6864, 0.6846, 0.7169], ["Al", 0.3217, 0.8576, 0.3304], ["O", 0.9516, 0.4542, 0.2392], ["Ge", 0.4575, 0.1435, 0.7689], ["O", 0.9948, 0.8191, 0.4735], ["Al", 0.0694, 0.4324, 0.3447], ["Al", 0.6644, 0.9354, 0.4336], ["O", 0.3821, 0.0861, 0.066]]}, "structure_after_r2scan": {"lattice_angstrom": [[11.463, -0.155, -0.058], [-0.155, 11.602, -0.115], [-0.058, -0.115, 11.279]], "sites_fractional": [["Al", 0.2116, 0.5309, 0.9754], ["O", 0.8164, 0.6905, 0.5384], ["O", 0.5326, 0.3161, 0.932], ["O", 0.6903, 0.6744, 0.0946], ["Al", 0.6039, 0.4955, 0.4082], ["O", 0.3994, 0.0542, 0.6548], ["O", 0.1103, 0.7914, 0.8952], ["Al", 0.6657, 0.7279, 0.5376], ["O", 0.986, 0.1215, 0.8258], ["Ge", 0.0429, 0.2075, 0.7188], ["Al", 0.0291, 0.5852, 0.1692], ["O", 0.3716, 0.7097, 0.3264], ["O", 0.4959, 0.539, 0.0238], ["Al", 0.1585, 0.1906, 0.3519], ["O", 0.5037, 0.4731, 0.7342], ["Al", 0.0518, 0.6879, 0.5133], ["O", 0.5482, 0.237, 0.6833], ["O", 0.5448, 0.076, 0.8673], ["O", 0.8495, 0.8766, 0.7447], ["O", 0.7069, 0.4191, 0.1255], ["O", 0.8098, 0.0867, 0.2141], ["Al", 0.0642, 0.4554, 0.7586], ["O", 0.3146, 0.4312, 0.9136], ["Ge", 0.6901, 0.1817, 0.2238], ["O", 0.9368, 0.2918, 0.656], ["Al", 0.8295, 0.7292, 0.1394], ["O", 0.1868, 0.9502, 0.5828], ["O", 0.1292, 0.5693, 0.8493], ["Al", 0.6204, 0.5411, 0.118], ["O", 0.1799, 0.9055, 0.3538], ["Al", 0.8873, 0.1718, 0.9328], ["Al", 0.5203, 0.7096, 0.2862], ["O", 0.5586, 0.9658, 0.0796], ["Al", 0.8614, 0.9684, 0.1184], ["Al", 0.8239, 0.9011, 0.8909], ["O", 0.427, 0.9591, 0.2809], ["Al", 0.9905, 0.7241, 0.9687], ["Al", 0.9045, 0.0457, 0.335], ["O", 0.9091, 0.6038, 0.0455], ["O", 0.2745, 0.8563, 0.1725], ["Al", 0.8038, 0.4124, 0.2493], ["Al", 0.6818, 0.3335, 0.9732], ["Al", 0.381, 0.8177, 0.8266], ["O", 0.9798, 0.9619, 0.2218], ["O", 0.4826, 0.7109, 0.8738], ["Al", 0.1367, 0.9546, 0.209], ["O", 0.8967, 0.8326, 0.0196], ["Al", 0.876, 0.7388, 0.6938], ["O", 0.6254, 0.782, 0.3802], ["Al", 0.4528, 0.0874, 0.3655], ["O", 0.2716, 0.7647, 0.7252], ["O", 0.7806, 0.2639, 0.8668], ["O", 0.4981, 0.7649, 0.1353], ["O", 0.4899, 0.8706, 0.7346], ["Ge", 0.2394, 0.4126, 0.5463], ["O", 0.1472, 0.4906, 0.6354], ["Al", 0.6015, 0.7864, 0.8004], ["O", 0.5411, 0.3744, 0.4742], ["Al", 0.5337, 0.1041, 0.0189], ["O", 0.7057, 0.4812, 0.9118], ["O", 0.15, 0.5565, 0.2867], ["O", 0.1889, 0.2414, 0.025], ["Al", 0.4723, 0.4438, 0.8958], ["O", 0.285, 0.6584, 0.0151], ["Al", 0.2644, 0.612, 0.3788], ["O", 0.8884, 0.678, 0.8422], ["Al", 0.8622, 0.6163, 0.4007], ["Al", 0.2312, 0.1048, 0.0735], ["O", 0.1441, 0.3345, 0.4489], ["O", 0.3092, 0.1339, 0.4328], ["O", 0.7536, 0.5087, 0.3648], ["O", 0.656, 0.1974, 0.0695], ["O", 0.6806, 0.843, 0.9212], ["O", 0.9938, 0.5565, 0.4508], ["O", 0.3283, 0.1879, 0.8316], ["O", 0.3236, 0.5016, 0.4573], ["O", 0.8356, 0.032, 0.9767], ["O", 0.6374, 0.8702, 0.5805], ["O", 0.7556, 0.8655, 0.1713], ["O", 0.9429, 0.2576, 0.0472], ["O", 0.0401, 0.0857, 0.4118], ["Ge", 0.4908, 0.3558, 0.616], ["Al", 0.071, 0.3184, 0.1008], ["O", 0.3469, 0.8663, 0.9669], ["Al", 0.6353, 0.8349, 0.076], ["Al", 0.2668, 0.0881, 0.5798], ["Al", 0.4948, 0.94, 0.5912], ["O", 0.0281, 0.6994, 0.6675], ["O", 0.2037, 0.703, 0.4928], ["O", 0.1521, 0.1689, 0.6264], ["Al", 0.4075, 0.9342, 0.1171], ["Al", 0.8226, 0.351, 0.7412], ["O", 0.1218, 0.3235, 0.8063], ["O", 0.727, 0.4295, 0.659], ["O", 0.5494, 0.1639, 0.2755], ["O", 0.8021, 0.9904, 0.426], ["O", 0.7669, 0.2826, 0.3093], ["O", 0.5556, 0.5612, 0.2693], ["O", 0.195, 0.1012, 0.2262], ["O", 0.1505, 0.9712, 0.049], ["O", 0.9027, 0.6758, 0.2624], ["Al", 0.6364, 0.5409, 0.6792], ["Al", 0.2464, 0.2929, 0.8913], ["O", 0.109, 0.4675, 0.0687], ["O", 0.3843, 0.8641, 0.5009], ["Al", 0.204, 0.8121, 0.0307], ["O", 0.0979, 0.2987, 0.2532], ["Al", 0.1376, 0.7022, 0.7757], ["O", 0.0858, 0.7177, 0.0996], ["Al", 0.2635, 0.8191, 0.579], ["Al", 0.8425, 0.5478, 0.9089], ["Al", 0.4341, 0.6771, 0.017], ["Al", 0.081, 0.9427, 0.4652], ["O", 0.5494, 0.0282, 0.471], ["O", 0.9215, 0.4553, 0.8136], ["O", 0.5912, 0.5925, 0.5304], ["O", 0.3392, 0.3268, 0.6205], ["O", 0.676, 0.6863, 0.7141], ["Al", 0.3236, 0.8583, 0.334], ["O", 0.9499, 0.4558, 0.2379], ["Ge", 0.4596, 0.1496, 0.7725], ["O", 0.9976, 0.82, 0.4748], ["Al", 0.0679, 0.4315, 0.3435], ["Al", 0.6671, 0.9333, 0.4394], ["O", 0.383, 0.0848, 0.068]]}, "run_times": ["r²SCAN and HSE06 on the channel's crystal in our DFT code (8 atoms): 227 s on 16 vCPUs (AMD EPYC).", "melt and quench of the insulator on the channel with PET-MAD, 10 runs (252 atoms): 618 to 1,650 s each on 16 vCPUs (AMD EPYC, Intel Xeon).", "r²SCAN relaxation of the stack in our DFT code, 10 runs (252 atoms): 193 to 648 s each on 16 vCPUs (AMD EPYC, Intel Xeon).", "melt, quench and vibrations of the glass with PET-MAD, on its energy's gradient, 6 runs (125 atoms): 3,855 to 4,158 s each on 4 vCPUs (AMD EPYC).", "r²SCAN relaxation of the glass in our DFT code, 6 runs (125 atoms): 83 to 126 s each on 16 vCPUs (AMD EPYC).", "levels of the glass in our DFT code, once with HSE06 and twice with dielectric-dependent PBE0, 6 runs (125 atoms): 163 to 224 s each on 16 vCPUs (AMD EPYC)."]}